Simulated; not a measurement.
{"formula": "YScPt2Ga4", "space_group": "Amm2", "property": "surface energy and work function", "of": {"face": "(1 0 0)", "termination": "half a plane of YPt, with Ga at 1.34 Å beneath it as cut"}, "method": {"name": "r²SCAN on a slab", "program": "dft", "known_error": "In our r²SCAN tests, work functions were 0.2 eV too low on average and up to 0.7 (37 faces of 16 crystals), and five elements' mean surface energies within 21% of measurement; compounds' are untested."}, "notes": ["The surface stress is rough: in our test on one face of a metal, it went from 0.8 to 1.9 N/m with the mesh and the thickness.", "The cut leaves half of one plane on each side, and a face that ends in a whole plane can have very different values.", "The cut breaks 23.4 Y–Ga (2.98 to 3.30 Å), 14.0 Pt–Ga (2.59 to 2.64 Å), 4.7 Ga–Ga (2.68 Å) and 4.7 Y–Pt (3.01 Å) bonds per nm², for the two new faces together.", "The slab is bare and stoichiometric. A learned potential (PET-OMat) chose its cut and starting positions, from which r²SCAN relaxed it. A reconstruction may have been missed, and no other thickness was tried.", "The values leave out spin–orbit coupling."], "structure": {"cell": {"a": 6.584, "b": 4.303, "c": 9.94}, "sites": [["Y", "2a", 0, 0, 0], ["Sc", "2b", 0.5, 0, 0.1705], ["Pt", "2a", 0, 0, 0.2878], ["Pt", "2b", 0.5, 0, 0.8823], ["Ga", "4c", 0.2037, 0, 0.7122], ["Ga", "4c", 0.3052, 0, 0.4529]], "relaxed_in": "r²SCAN", "starting_structure": "a calculated one from the Open Quantum Materials Database", "slab": {"atoms": 32, "thickness_A": 13.2, "surface_cell": {"a": 5.42, "b": 8.15, "gamma": 75.8}}}, "values": {"surface_energy_J_per_m2": 1.66, "work_function_eV": 3.25, "tensile_surface_stress_averaged_over_directions_N_per_m": 1.2, "outer_atoms_move_out_from_slab_middle_A": {"Y": -0.34, "Pt": -0.73}}, "ground_state": {"method": "r²SCAN", "program": "dft", "energy_above_hull_meV_per_atom": 7, "magnetic_order": "none"}, "notes_on_the_results": {"notes": ["Another cut of this face gives 1.57 J/m², as the mean of its two sides."]}, "run_times": {"this_property": ["The learned potential PET-OMat, first guess at the structure, which DFT may not use (8 atoms): 7 s on 4 vCPUs (Intel Xeon).", "The learned potential PET-OMat, screening and relaxations of candidate slabs, 3 runs (at most 112 atoms): from 43 s (1 face) to 3.8 min (13 faces) on 16 vCPUs (AMD EPYC), summing to 5.3 min.", "r²SCAN relaxation in a fixed cell, 6 runs (cell with vacuum): from 24 s (24 atoms, 54 k-points, 5 steps) to 3.2 min (24 atoms, 45 k-points, 5 steps) on 16 vCPUs, summing to 9.6 min.", "r²SCAN single point, 11 runs: from 22 s (16 atoms, 169 k-points, cell with vacuum) to 2.9 min (16 atoms, 833 k-points) on 16 vCPUs, summing to 13 min.", "Together these used 7.4 vCPU-hours.", "These runs were for 6 cuts of its faces together."]}}